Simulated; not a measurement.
{"material": "amorphous SiO₂/largely crystalline HfO₂ with an oxide layer of 75% Yb and 25% Mg", "family": "dipole layers between amorphous silica and largely crystalline hafnia", "design": {"dopant": "Mg", "codopant": "Yb", "share": 75}, "added_cations_1e14_per_cm2": {"Mg": 1.81, "Yb": 5.44}, "method": "Learned potentials made this structure. NEP89 quenched the two films, and PET-MAD relaxed them, and then, with every mass set to 25 u, melted the middle of the stack at 5000 K, held it at 3200 K for 4.5 ps, cooled it to 1400 K in 9 ps and then to 100 K, and relaxed it. r²SCAN in VASP at 420 eV (PAW, Γ point, dipole correction) then relaxed it for up to 12 steps, towards 0.12 eV/Å. Atoms tagged 0 stayed where the potentials put them, and those tagged 2 moved as one body. A threshold shift is the vacuum step of a blank, which is the same stack with a layer of HfO₂, less this stack's. The learned potential is poor for open 4f shells, so it melted Lu in place of Yb, and only the DFT relaxation tells the two apart. There Yb is trivalent, with its 4f electrons held in the core, so their levels are left out of the gap. Our DFT code has no PAW file of Eu, Gd or Yb with 4f in the core, so VASP calculated these cells. The undoped ones are our DFT code's.", "check_against_measurements": "This method missed its check: for six elements, differences between mean shifts were 0.32 V off, where 0.25 was allowed and predicting no change gives 0.44. That supports a large change's direction, and not its size. The other quantities are unchecked. No measured shift was compared for Yb.", "limits": "There is no silicon channel, gate metal or fixed charge, and the layer was put at the interface by hand. The potentials have no explicit long-range electrostatics. PET-MAD's energies favour large dipoles more than r²SCAN's do, so it probably exaggerates differences between layers. The slab's free faces can set its gap. The melt's height is fixed by an assumed volume for each oxide, which the added thickness mostly repeats.", "note": "This is one small glass. Its step scatters from glass to glass by 0.6 to 1.2 V, depending on the layer, so only the mean of many is a prediction. A state's shares are of its weight inside VASP's PAW spheres, and another division would give other shares.", "zero_of_the_shifts": "The blank only adds HfO₂ to HfO₂, which should shift nothing, yet its vacuum step lies 0.26 ± 0.05 V from that of the stack with no layer, for an unknown cause. So the zero of these shifts is unsure by about that much, and those from the blank were mostly more negative than the measured ones.", "threshold_shift_of_all_cells_V": {"mean": -0.277, "standard_error": 0.067, "cells": 126, "mean_from_the_stack_with_no_layer": -0.003}, "r2SCAN": {"vacuum_step_hafnia_less_silica_eV": -1.476, "slab_gap_eV": 3.452, "highest_filled_state_shares": {"Si": 0.01, "O": 0.96, "Hf": 0.0, "Yb": 0.02, "Mg": 0.01}, "lowest_empty_state_shares": {"Si": 0.0, "O": 0.13, "Hf": 0.85, "Yb": 0.01, "Mg": 0.0}, "threshold_shift_V": 0.003, "largest_force_left_eV_per_angstrom": 0.678, "dopants": {"Mg": {"effective_coordination_number": 4.43, "oxygen_bond_angstrom": 2.056, "share_of_its_oxygens_on_Si": 0.78, "share_of_its_oxygens_on_Hf": 0.33}, "Yb": {"effective_coordination_number": 5.01, "oxygen_bond_angstrom": 2.208, "share_of_its_oxygens_on_Si": 0.5, "share_of_its_oxygens_on_Hf": 0.57}}, "Si_O_Si_bridges": 39, "oxygens_on_one_Si": 18, "O_O_bonds": 0}, "structure_from_the_learned_potentials": {"cell_angstrom": [10.5, 10.5, 29.0], "elements": "Si Si O O O O O Si O O Si O O O Si O O O Si O O Si Si O O O O Si O O O O Si O Si O Si O Si O O O O O Si O Si Si Si O O Si Si O O O O O O Si O O O O O Si O Si Si O Si O O O O Hf O Hf Hf Hf O O O O O O Hf Hf Hf O O O Hf Hf Hf O O O O O Hf O O O O Hf Hf O O Hf O Hf O O O Hf Hf O O O Hf Hf O O Hf O Hf Hf O Hf O Hf O O O O O O O O O O O O Yb O O Yb Yb Mg O O O Yb Yb O O O O O Yb Mg O", "tags": "0001110101000000110010010001101100011110110111111000000001011011000101102221221221121121121221121121222211112222121212121211112221221111111122221111111111111111111", "positions_angstrom": [[7.484, 8.54, 6.452], [7.099, 0.85, 6.44], [1.597, 6.34, 6.109], [7.944, 2.636, 10.349], [5.526, 5.42, 12.389], [10.331, 8.346, 10.887], [4.735, 9.194, 9.118], [1.984, 4.768, 14.26], [6.748, 2.186, 5.574], [7.818, 8.0, 11.047], [2.865, 2.581, 6.577], [6.34, 3.605, 7.684], [8.898, 7.745, 6.498], [1.711, 3.65, 6.14], [1.023, 4.974, 6.751], [5.766, 0.5, 7.34], [6.204, 9.357, 16.399], [4.146, 6.871, 10.923], [5.43, 6.338, 6.215], [4.28, 2.982, 5.937], [3.104, 8.32, 14.555], [6.027, 9.98, 8.59], [9.657, 0.68, 8.27], [10.351, 2.855, 11.464], [5.428, 6.012, 7.83], [2.886, 7.628, 8.066], [1.308, 4.886, 8.353], [1.486, 8.397, 14.437], [1.208, 6.204, 10.717], [9.919, 5.189, 6.559], [6.679, 0.244, 9.901], [6.355, 1.191, 17.575], [6.574, 5.019, 8.467], [10.076, 2.051, 9.065], [5.82, 3.424, 6.144], [3.742, 4.332, 10.308], [6.618, 1.679, 10.698], [7.9, 5.32, 13.766], [1.284, 7.844, 11.228], [6.456, 7.503, 5.786], [2.638, 2.139, 10.721], [9.721, 4.678, 9.81], [7.07, 8.876, 8.0], [2.365, 8.716, 10.403], [4.872, 5.471, 10.884], [6.255, 5.059, 10.031], [0.139, 3.18, 14.472], [5.501, 0.39, 16.421], [8.947, 9.158, 10.784], [3.097, 2.569, 8.176], [2.08, 8.963, 5.98], [1.762, 10.338, 6.811], [2.645, 7.499, 6.462], [8.332, 1.097, 7.46], [2.472, 10.2, 8.254], [7.482, 9.965, 5.64], [10.321, 6.966, 8.51], [8.77, 10.209, 12.02], [4.007, 6.961, 5.772], [0.395, 5.735, 9.388], [1.793, 4.211, 18.052], [2.395, 1.121, 6.056], [9.272, 10.054, 9.398], [5.243, 2.278, 10.065], [0.201, 0.15, 7.14], [9.241, 6.435, 7.389], [7.943, 5.784, 8.08], [9.497, 3.097, 10.12], [3.154, 8.936, 8.988], [5.711, 1.027, 14.964], [3.715, 2.738, 9.716], [5.884, 4.93, 5.488], [5.515, 4.101, 21.496], [5.518, 7.602, 21.489], [8.043, 0.608, 21.69], [3.96, 7.548, 19.486], [8.04, 7.606, 21.687], [4.259, 0.601, 23.073], [2.614, 0.409, 18.891], [9.508, 4.104, 23.085], [2.789, 7.598, 21.68], [2.931, 7.492, 17.709], [4.056, 1.871, 19.318], [0.268, 0.614, 21.492], [8.366, 7.963, 13.914], [7.246, 4.79, 18.708], [4.26, 4.099, 23.079], [5.629, 0.59, 19.436], [9.078, 5.643, 18.385], [5.549, 2.353, 23.453], [5.558, 7.255, 18.28], [0.264, 4.102, 21.502], [9.509, 7.605, 23.074], [6.018, 5.339, 17.049], [7.662, 2.816, 18.2], [3.109, 2.347, 23.508], [7.846, 6.608, 16.855], [8.394, 0.564, 14.984], [0.3, 9.356, 23.436], [0.348, 2.454, 15.887], [1.677, 9.352, 21.969], [0.266, 7.6, 21.491], [2.793, 0.604, 21.683], [3.11, 9.349, 23.494], [9.23, 9.247, 17.48], [7.378, 8.398, 17.97], [3.293, 3.883, 19.359], [0.832, 7.236, 15.427], [8.359, 5.86, 23.507], [9.512, 0.605, 23.077], [5.519, 0.612, 21.494], [1.673, 2.352, 21.982], [0.41, 6.681, 18.717], [5.548, 9.352, 23.441], [5.165, 6.314, 15.613], [6.925, 5.854, 21.978], [9.937, 0.199, 16.206], [8.04, 4.105, 21.699], [5.802, 8.127, 13.298], [3.11, 5.854, 23.505], [1.51, 6.067, 17.084], [6.927, 9.356, 21.977], [9.141, 1.583, 17.596], [3.037, 5.829, 19.965], [7.136, 6.802, 12.634], [4.157, 9.584, 19.548], [4.257, 7.599, 23.068], [1.672, 5.849, 21.981], [8.361, 9.355, 23.505], [0.434, 2.642, 18.012], [0.299, 5.856, 23.453], [6.925, 2.355, 21.984], [1.094, 0.65, 17.613], [9.268, 2.698, 13.835], [1.632, 9.396, 19.836], [2.702, 5.37, 12.988], [4.596, 4.4, 18.047], [10.131, 5.225, 16.747], [6.93, 9.512, 19.631], [1.665, 2.227, 19.668], [8.361, 2.354, 23.512], [5.548, 5.853, 23.445], [0.301, 2.351, 23.456], [2.789, 4.1, 21.696], [1.838, 3.81, 11.595], [0.284, 4.848, 14.303], [6.876, 2.154, 19.889], [10.27, 8.5, 19.398], [9.169, 6.356, 15.048], [9.073, 1.562, 12.285], [6.849, 1.575, 12.33], [4.036, 0.091, 17.091], [2.59, 5.039, 15.678], [4.376, 8.1, 16.187], [7.189, 2.572, 14.491], [1.398, 7.932, 12.835], [0.692, 9.74, 14.891], [7.005, 3.625, 16.342], [1.68, 3.124, 13.731], [9.478, 3.679, 18.913], [7.26, 9.748, 13.661], [4.092, 7.039, 12.976], [8.456, 7.34, 19.282]]}, "structure_after_r2SCAN": {"cell_angstrom": [10.5, 10.5, 29.0], "elements": "Si Si O O O O O Si O O Si O O O Si O O O Si O O Si Si O O O O Si O O O O Si O Si O Si O Si O O O O O Si O Si Si Si O O Si Si O O O O O O Si O O O O O Si O Si Si O Si O O O O Hf O Hf Hf Hf O O O O O O Hf Hf Hf O O O Hf Hf Hf O O O O O Hf O O O O Hf Hf O O Hf O Hf O O O Hf Hf O O O Hf Hf O O Hf O Hf Hf O Hf O Hf O O O O O O O O O O O O Yb O O Yb Yb Mg O O O Yb Yb O O O O O Yb Mg O", "tags": "0001110101000000110010010001101100011110110111111000000001011011000101102221221221121121121221121121222211112222121212121211112221221111111122221111111111111111111", "positions_angstrom": [[7.484, 8.54, 6.452], [7.099, 0.85, 6.44], [1.597, 6.34, 6.109], [7.834, 2.788, 10.058], [5.492, 5.428, 12.356], [10.332, 8.348, 10.857], [4.735, 9.194, 9.118], [2.137, 4.814, 14.072], [6.748, 2.186, 5.574], [7.828, 7.893, 10.913], [2.865, 2.581, 6.577], [6.34, 3.605, 7.684], [8.898, 7.745, 6.498], [1.711, 3.65, 6.14], [1.023, 4.974, 6.751], [5.766, 0.5, 7.34], [6.49, 9.37, 15.983], [4.203, 6.912, 10.827], [5.43, 6.338, 6.215], [4.28, 2.982, 5.937], [3.183, 8.316, 14.404], [6.027, 9.98, 8.59], [9.657, 0.68, 8.27], [10.239, 2.629, 11.519], [5.428, 6.012, 7.83], [2.886, 7.628, 8.066], [1.308, 4.886, 8.353], [1.566, 8.418, 14.34], [1.254, 6.244, 10.674], [9.919, 5.189, 6.559], [6.697, 0.276, 9.866], [6.582, 1.156, 17.334], [6.574, 5.019, 8.467], [10.076, 2.051, 9.065], [5.82, 3.424, 6.144], [3.718, 4.345, 10.263], [6.658, 1.755, 10.594], [7.917, 5.258, 13.627], [1.285, 7.859, 11.184], [6.456, 7.503, 5.786], [2.572, 2.184, 10.689], [9.875, 4.607, 9.976], [7.07, 8.876, 8.0], [2.372, 8.755, 10.408], [4.848, 5.472, 10.835], [6.245, 5.062, 10.026], [0.265, 3.308, 14.408], [5.763, 0.398, 16.147], [8.922, 9.103, 10.701], [3.097, 2.569, 8.176], [2.08, 8.963, 5.98], [1.762, 10.338, 6.811], [2.645, 7.499, 6.462], [8.332, 1.097, 7.46], [2.472, 10.2, 8.254], [7.482, 9.965, 5.64], [10.321, 6.966, 8.51], [8.686, 10.122, 11.938], [4.007, 6.961, 5.772], [0.407, 5.738, 9.389], [1.912, 4.182, 17.85], [2.395, 1.121, 6.056], [9.27, 10.006, 9.339], [5.199, 2.258, 10.06], [0.201, 0.15, 7.14], [9.241, 6.435, 7.389], [7.943, 5.784, 8.08], [9.437, 3.013, 10.17], [3.154, 8.936, 8.988], [5.935, 1.108, 14.725], [3.697, 2.747, 9.706], [5.884, 4.93, 5.488], [5.566, 4.041, 21.193], [5.568, 7.541, 21.187], [8.094, 0.548, 21.388], [4.075, 7.537, 19.247], [8.091, 7.546, 21.384], [4.31, 0.541, 22.771], [2.665, 0.393, 18.754], [9.559, 4.044, 22.783], [2.84, 7.538, 21.378], [3.055, 7.493, 17.474], [4.143, 1.841, 19.007], [0.319, 0.554, 21.189], [8.344, 7.914, 13.77], [7.354, 4.8, 18.505], [4.311, 4.039, 22.776], [5.697, 0.556, 19.117], [9.186, 5.632, 18.143], [5.6, 2.293, 23.15], [5.672, 7.306, 17.995], [0.315, 4.041, 21.2], [9.56, 7.544, 22.772], [6.133, 5.342, 16.845], [7.776, 2.82, 17.975], [3.16, 2.287, 23.205], [7.966, 6.587, 16.631], [8.708, 0.614, 14.571], [0.351, 9.296, 23.134], [0.575, 2.494, 15.754], [1.728, 9.292, 21.666], [0.317, 7.54, 21.189], [2.844, 0.544, 21.38], [3.161, 9.289, 23.192], [9.328, 9.268, 17.205], [7.496, 8.373, 17.695], [3.434, 3.856, 19.122], [0.901, 7.309, 15.366], [8.41, 5.799, 23.204], [9.563, 0.545, 22.774], [5.57, 0.551, 21.191], [1.724, 2.291, 21.679], [0.507, 6.66, 18.492], [5.599, 9.292, 23.138], [5.295, 6.314, 15.409], [6.976, 5.794, 21.676], [10.062, 0.239, 16.002], [8.091, 4.044, 21.396], [5.804, 8.165, 13.162], [3.161, 5.794, 23.202], [1.64, 6.059, 16.91], [6.978, 9.296, 21.675], [9.268, 1.601, 17.351], [3.169, 5.797, 19.696], [7.119, 6.798, 12.532], [4.209, 9.56, 19.341], [4.308, 7.539, 22.766], [1.723, 5.788, 21.678], [8.412, 9.295, 23.202], [0.55, 2.642, 17.826], [0.35, 5.796, 23.15], [6.976, 2.295, 21.681], [1.222, 0.636, 17.417], [9.354, 2.9, 13.852], [1.696, 9.348, 19.583], [2.781, 5.393, 12.764], [4.707, 4.401, 17.816], [10.252, 5.199, 16.528], [6.99, 9.478, 19.334], [1.756, 2.191, 19.47], [8.412, 2.294, 23.21], [5.599, 5.793, 23.143], [0.352, 2.291, 23.153], [2.84, 4.04, 21.394], [1.682, 3.841, 11.451], [0.433, 4.957, 14.117], [6.933, 2.112, 19.614], [10.346, 8.496, 19.117], [9.265, 6.351, 14.846], [9.358, 1.251, 12.694], [6.981, 1.733, 12.202], [4.361, -0.032, 16.881], [2.729, 5.09, 15.493], [4.541, 8.141, 15.971], [7.238, 2.891, 14.106], [1.384, 7.897, 12.789], [0.832, 9.815, 14.709], [7.08, 3.625, 16.16], [1.77, 3.179, 13.6], [9.576, 3.682, 18.667], [7.239, 9.741, 13.607], [4.118, 7.084, 12.846], [8.561, 7.354, 18.998]]}, "run_times": ["melt and quench of 2 cells with the learned potential PET-MAD, 64 runs (163 atoms): 2,110 to 5,695 s each on 4 vCPUs (AMD EPYC, Intel Xeon).", "r²SCAN relaxation in VASP, 128 runs (163 atoms): 940 to 15,876 s each on 16 vCPUs (AMD EPYC, Intel Xeon).", "HSE06 single point in VASP, 4 runs (163 atoms): 1,570 to 2,206 s each on 16 vCPUs (AMD EPYC)."]}